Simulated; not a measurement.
{"formula": "BaLaO2Cl", "space_group": "P4mm", "property": "electric field gradients and quadrupole couplings", "method": {"name": "r²SCAN+rVV10", "program": "dft", "known_error": "In our tests on 74 crystals, 83 quadrupole couplings of various elements lay typically 10% from the measured ones, and within 25% four times in five, though small ones can be far off."}, "notes": ["The gradients are for atoms at rest. Vzz is the tensor's principal value of largest size. A coupling is the size of eQVzz/h, for the isotope's tabulated quadrupole moment Q (Stone, IAEA, INDC(NDS)-0833, 2021).", "The remaining notes are on the crystal's structure and ground state.", "The gap in r²SCAN+rVV10 is typically 20 to 30% too narrow, by our tests."], "values": {"sites": {"Ba": {"Vzz_1e21_V_per_m2": 7.29, "asymmetry": 0.0, "isotope": "137Ba", "quadrupole_coupling_size_MHz": 41.6, "highest_NQR_line_MHz": 20.8}, "La": {"Vzz_1e21_V_per_m2": 19.2, "asymmetry": 0.0, "isotope": "139La", "quadrupole_coupling_size_MHz": 95.7, "highest_NQR_line_MHz": 20.5}, "O": {"Vzz_1e21_V_per_m2": 1.06, "asymmetry": 0.09, "isotope": "17O", "quadrupole_coupling_size_MHz": 0.653, "highest_NQR_line_MHz": 0.196}, "Cl": {"Vzz_1e21_V_per_m2": 0.63, "asymmetry": 0.0, "Vzz_axis": "along c (towards a neighbouring La)", "isotope": "35Cl", "quadrupole_coupling_size_MHz": 1.24, "highest_NQR_line_MHz": 0.619}}}, "structure": {"cell": {"a": 4.349, "c": 6.679}, "sites": [["Ba", "1a", 0, 0, 0], ["La", "1b", 0.5, 0.5, 0.3365], ["O", "2c", 0.5, 0, 0.2152], ["Cl", "1b", 0.5, 0.5, 0.7805]], "relaxed_in": "r²SCAN+rVV10", "starting_structure": "a calculated one from the Alexandria database"}, "ground_state": {"method": "r²SCAN+rVV10", "program": "dft", "energy_above_hull_meV_per_atom": 81, "magnetic_order": "none"}, "notes_on_the_results": {"notes": ["By Löwdin's projections, Cl's p orbital along the axis of Vzz holds 1.80 electrons, and the two across it 1.85 each on average. These counts move charge from anions to cations, so they compare only between sites with like neighbours, and to about 0.03 electron. In our tests an imbalance of under 0.2 electron followed the gradient poorly."]}, "run_times": {"this_property": ["r²SCAN+rVV10 single point with electric field gradients (5 atoms, 294 k-points): 6 s on 4 vCPUs (AMD EPYC).", "r²SCAN+rVV10 single point (5 atoms, 294 k-points): 7 s on 4 vCPUs (AMD EPYC).", "Together these used 52 vCPU-seconds."]}}